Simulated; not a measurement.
{"material": "amorphous Al₀.₉Hf₀.₁O₁.₅₅ on InGaAs₂", "family": "amorphous insulators on silicon, germanium and other cubic channels", "design": {"channel": "InGaAs2", "host": "Al", "guest": "Hf", "share": 0.1, "nitrogen": 0}, "what": "one periodic stack of amorphous Al₀.₉Hf₀.₁O₁.₅₅ and InGaAs₂(001), with two interfaces", "formula": "Al58Ga24Hf6In24As40O111", "method": "A stack is periodic, with two abrupt interfaces on InGaAs₂(001), and has no native oxide, interlayer, hydrogen or fixed charge. Both of the channel's faces end in Ga and In. The insulator has just enough extra anions to take the electrons of the faces' cut bonds. The channel is an unstrained, ordered cell of eight atoms, and not a random alloy. The insulator was melted and quenched between the faces by the learned potential PET-MAD, with every mass set to 25 u, under restraints that keep the channel whole, its back bonds free of anions, the anions apart and the film unpolarised. Then r²SCAN relaxed it for up to about eight steps at one k-point, with the channel's inner planes held, and lined up the two sides by the potentials at their atoms. The insulator's edges are medians over 6 cells of the glass alone, which PET-MAD quenched and r²SCAN relaxed. They are from PBE0 with 1/ε∞ of exact exchange, in one snapshot of PET-MAD's zero-point and 300 K vibrations. The channel's edges are HSE06's at r²SCAN's lattice, with the valence edge raised as spin–orbit coupling raises r²SCAN's. The code is our DFT code, but for the channel's lattice and spin–orbit shift and the glass's ε∞, which are VASP's.", "check_against_measurements": {"summary": "This method failed its check, against internal photoemission from one group on 12 channels and photoemission from seven groups on silicon. Between channels, a change in the insulator's conduction edge over the channel's valence edge was 0.68 eV off (root mean square), where 0.5 was allowed and predicting no change gives 0.70. A change of insulator was 0.69 eV off for electrons, against 0.64, and 0.87 for holes, against 0.92. Without silica, both were about twice as far off as predicting no change. Against internal photoemission, the conduction edges of insulators other than silica lay 0.5 eV too low on silicon, on average, and 0.5 eV too high on germanium. Barriers for holes were 0.7 eV too high on average, and Al₂O₃'s and HfO₂'s on silicon 0.9 to 2.3 eV too high. Nine of the alloy channels weren't compared, SiGe among them. The channel's gap, which the barrier for electrons subtracts, is unchecked, as are the density, the permittivity and the bonds.", "properties": {}}, "caveats": ["The potential feels no long-range field, and it sets where the ions near the interface end up, and so the interface's dipole. Melting eight pairs again in r²SCAN moved their mean barriers by up to 0.7 eV, and the standard errors leave that out.", "A stack has a gap if r²SCAN gives it over 0.3 eV at its one k-point. The others are averaged in, and the mean is unsound if they are the majority.", "By our own rule, a cell is partly crystallised if its cations' strongest Bragg peak is over half a perfect crystal's. Glassy ones have 0.15 to 0.4 of it, and some lie between.", "The hybrid's gaps of these glasses can miss those of real films by about 2 eV either way. Silica's is 9.9 eV against a measured 8.9 (Afanas'ev and Stesmans, 2000)."], "against_photoemission": "This very pair wasn't compared. In the check's Al₂O₃ on InGaAs₂, the insulator's conduction edge over the channel's valence edge is 0.27 eV below one group's measured value, and the barrier for holes is 1.33 eV above what follows from that group's gap of the insulator. This design may miss by another amount.", "this_stack": {"electron_barrier_ev": 3.119, "hole_barrier_ev": 3.467, "r2scan_gap_at_one_k_point_ev": 1.496}, "mean_of_all_stacks": {"electron_barrier_ev": 2.952, "hole_barrier_ev": 3.634, "percent_with_a_gap": 100.0}, "partly_crystallised": false, "strongest_bragg_peak_of_the_cations": 0.164, "mean_atom_of_the_channel_faces": {"bonds_to_insulator_anions": 2.25, "bonds_to_insulator_cations": 0.5, "bonds_along_the_face": 0.0, "share_with_under_four_bonds": 0.062}, "largest_force_left_ev_angstrom": 0.074, "quench_ps": 13.8, "structure_from_learned_potential": {"lattice_angstrom": [[11.782, 0.0, 0.0], [0.0, 11.782, 0.0], [0.0, 0.0, 31.853]], "sites_fractional": [["Ga", 0.0513, 0.0254, 0.4639], ["In", 0.2597, 0.2572, 0.4568], ["Ga", 0.9968, 0.5003, 0.4623], ["In", 0.2853, 0.7801, 0.4743], ["Ga", 0.4838, 0.0221, 0.4604], ["In", 0.7901, 0.2797, 0.4727], ["Ga", 0.4856, 0.4842, 0.4583], ["In", 0.7617, 0.7838, 0.4552], ["As", 0.1109, 0.3789, 0.4161], ["As", 0.3842, 0.1354, 0.4083], ["As", 0.1296, 0.871, 0.4189], ["As", 0.3905, 0.6399, 0.4176], ["As", 0.6237, 0.3661, 0.4188], ["As", 0.9031, 0.1372, 0.422], ["As", 0.6051, 0.8901, 0.4159], ["As", 0.8978, 0.6426, 0.4153], ["Ga", 0.0011, 0.2522, 0.369], ["In", 0.2482, 0.9984, 0.3689], ["Ga", 0.0102, 0.7587, 0.3686], ["In", 0.2549, 0.5094, 0.3718], ["Ga", 0.5093, 0.2578, 0.3679], ["In", 0.7573, 0.0103, 0.3726], ["Ga", 0.5025, 0.7545, 0.3688], ["In", 0.7527, 0.505, 0.3727], ["As", 0.1151, 0.125, 0.3236], ["As", 0.385, 0.375, 0.3236], ["As", 0.1151, 0.625, 0.3236], ["As", 0.385, 0.875, 0.3236], ["As", 0.6151, 0.125, 0.3236], ["As", 0.885, 0.375, 0.3236], ["As", 0.6151, 0.625, 0.3236], ["As", 0.885, 0.875, 0.3236], ["Ga", 0.0, 0.0, 0.2774], ["In", 0.25, 0.25, 0.2774], ["Ga", 0.0, 0.5, 0.2774], ["In", 0.25, 0.75, 0.2774], ["Ga", 0.5, 0.0, 0.2774], ["In", 0.75, 0.25, 0.2774], ["Ga", 0.5, 0.5, 0.2774], ["In", 0.75, 0.75, 0.2774], ["As", 0.1151, 0.375, 0.2312], ["As", 0.385, 0.125, 0.2312], ["As", 0.1151, 0.875, 0.2312], ["As", 0.385, 0.625, 0.2312], ["As", 0.6151, 0.375, 0.2312], ["As", 0.885, 0.125, 0.2312], ["As", 0.6151, 0.875, 0.2312], ["As", 0.885, 0.625, 0.2312], ["Ga", 0.0, 0.25, 0.1849], ["In", 0.25, 0.0, 0.1849], ["Ga", 0.0, 0.75, 0.1849], ["In", 0.25, 0.5, 0.1849], ["Ga", 0.5, 0.25, 0.1849], ["In", 0.75, 0.0, 0.1849], ["Ga", 0.5, 0.75, 0.1849], ["In", 0.75, 0.5, 0.1849], ["As", 0.1151, 0.125, 0.1387], ["As", 0.385, 0.375, 0.1387], ["As", 0.1151, 0.625, 0.1387], ["As", 0.385, 0.875, 0.1387], ["As", 0.6151, 0.125, 0.1387], ["As", 0.885, 0.375, 0.1387], ["As", 0.6151, 0.625, 0.1387], ["As", 0.885, 0.875, 0.1387], ["Ga", 0.0035, 0.0016, 0.094], ["In", 0.2525, 0.2513, 0.09], ["Ga", 0.0062, 0.4943, 0.092], ["In", 0.2606, 0.7426, 0.091], ["Ga", 0.4942, 0.004, 0.0933], ["In", 0.7574, 0.2447, 0.0924], ["Ga", 0.5015, 0.5005, 0.0911], ["In", 0.7487, 0.7485, 0.0927], ["As", 0.1043, 0.3597, 0.0446], ["As", 0.3843, 0.1198, 0.0402], ["As", 0.1365, 0.8953, 0.0509], ["As", 0.3949, 0.6251, 0.0384], ["As", 0.6277, 0.3786, 0.0463], ["As", 0.8949, 0.1213, 0.0447], ["As", 0.6076, 0.8776, 0.049], ["As", 0.8907, 0.6289, 0.048], ["Ga", 0.9801, 0.2318, 0.9841], ["In", 0.2318, 0.007, 0.987], ["Ga", 0.0328, 0.7531, 0.0139], ["In", 0.2316, 0.5002, 0.0058], ["Ga", 0.5569, 0.2069, 0.0113], ["In", 0.7594, 0.9875, 0.0064], ["Ga", 0.4732, 0.7981, 0.997], ["In", 0.7733, 0.497, 0.9987], ["O", 0.4939, 0.8027, 0.6188], ["O", 0.6613, 0.9807, 0.8929], ["O", 0.1267, 0.6491, 0.6523], ["O", 0.1184, 0.9508, 0.7309], ["Al", 0.4216, 0.4376, 0.77], ["O", 0.4204, 0.9222, 0.6905], ["O", 0.0532, 0.1829, 0.7166], ["O", 0.0041, 0.0647, 0.7928], ["Al", 0.9742, 0.9822, 0.8447], ["Al", 0.2688, 0.5035, 0.5158], ["Al", 0.8356, 0.0053, 0.5285], ["O", 0.4287, 0.1325, 0.8417], ["Al", 0.6997, 0.7719, 0.9393], ["O", 0.3789, 0.6864, 0.8318], ["Al", 0.4067, 0.1826, 0.8951], ["O", 0.1229, 0.3056, 0.6481], ["O", 0.9977, 0.8879, 0.8868], ["Al", 0.381, 0.808, 0.6576], ["O", 0.8948, 0.8087, 0.5649], ["Al", 0.252, 0.5736, 0.6721], ["Al", 0.1398, 0.9782, 0.788], ["O", 0.1342, 0.6148, 0.8017], ["Al", 0.0397, 0.8545, 0.5464], ["Al", 0.1479, 0.4886, 0.7674], ["O", 0.9254, 0.6578, 0.9201], ["Al", 0.2571, 0.9994, 0.5196], ["Al", 0.9119, 0.8154, 0.9244], ["O", 0.7742, 0.7757, 0.6601], ["O", 0.885, 0.3627, 0.9784], ["Hf", 0.7423, 0.5187, 0.5303], ["O", 0.9203, 0.4011, 0.6467], ["Al", 0.5748, 0.6699, 0.6121], ["Al", 0.8416, 0.1774, 0.6013], ["O", 0.1861, 0.7456, 0.8944], ["Hf", 0.6157, 0.1948, 0.541], ["Al", 0.2014, 0.9818, 0.6139], ["Al", 0.0262, 0.7191, 0.7954], ["Al", 0.7434, 0.6471, 0.689], ["O", 0.7909, 0.9883, 0.669], ["Al", 0.2088, 0.3823, 0.6057], ["O", 0.6461, 0.3267, 0.8201], ["O", 0.4911, 0.5354, 0.9115], ["Al", 0.1595, 0.4239, 0.8945], ["O", 0.8569, 0.3737, 0.8828], ["Al", 0.7813, 0.125, 0.6915], ["Al", 0.2721, 0.5937, 0.8241], ["O", 0.0857, 0.7126, 0.5714], ["O", 0.7786, 0.7885, 0.8913], ["Al", 0.5279, 0.0602, 0.69], ["O", 0.4686, 0.0822, 0.7403], ["O", 0.9134, 0.6534, 0.8218], ["O", 0.3034, 0.4604, 0.6403], ["O", 0.7001, 0.2227, 0.8961], ["O", 0.3714, 0.9416, 0.4897], ["O", 0.7044, 0.5274, 0.8701], ["O", 0.7683, 0.1353, 0.5158], ["O", 0.8954, 0.5938, 0.6924], ["Al", 0.8546, 0.4507, 0.6916], ["O", 0.1426, 0.527, 0.7139], ["Al", 0.4263, 0.4298, 0.6012], ["Al", 0.3574, 0.1698, 0.7528], ["Al", 0.0382, 0.63, 0.6966], ["O", 0.488, 0.0845, 0.9244], ["Al", 0.4687, 0.9269, 0.9223], ["Al", 0.7465, 0.7726, 0.5476], ["O", 0.6939, 0.2072, 0.6012], ["O", 0.0507, 0.5228, 0.8822], ["O", 0.3363, 0.6395, 0.5165], ["Al", 0.8672, 0.0126, 0.7737], ["O", 0.6885, 0.4078, 0.9472], ["O", 0.6932, 0.6406, 0.577], ["Al", 0.6396, 0.104, 0.9204], ["O", 0.3512, 0.6767, 0.6786], ["O", 0.4896, 0.269, 0.5787], ["Al", 0.7189, 0.888, 0.8558], ["Al", 0.4053, 0.1392, 0.5917], ["O", 0.0748, 0.9222, 0.5948], ["O", 0.661, 0.1283, 0.9761], ["O", 0.6836, 0.3515, 0.5246], ["O", 0.378, 0.8989, 0.9683], ["Al", 0.4633, 0.8007, 0.8191], ["O", 0.8568, 0.0358, 0.5836], ["O", 0.2751, 0.4794, 0.8635], ["O", 0.1346, 0.645, 0.9943], ["O", 0.9002, 0.5245, 0.5631], ["O", 0.6194, 0.9494, 0.7177], ["O", 0.5336, 0.1406, 0.4914], ["O", 0.5608, 0.8203, 0.9455], ["O", 0.1984, 0.9951, 0.9228], ["Al", 0.5717, 0.4849, 0.6835], ["Al", 0.639, 0.7158, 0.7761], ["O", 0.1806, 0.1034, 0.4891], ["Al", 0.7599, 0.2852, 0.8513], ["Al", 0.9491, 0.4043, 0.5933], ["O", 0.4826, 0.4615, 0.8225], ["O", 0.2122, 0.9653, 0.8401], ["Al", 0.0453, 0.5759, 0.5566], ["O", 0.5053, 0.7685, 0.7624], ["Al", 0.4977, 0.2721, 0.8265], ["Hf", 0.1009, 0.6451, 0.9306], ["O", 0.915, 0.3445, 0.7219], ["O", 0.1126, 0.5366, 0.507], ["O", 0.0741, 0.3689, 0.7844], ["Al", 0.1556, 0.8893, 0.8874], ["Hf", 0.8862, 0.5625, 0.8707], ["O", 0.4278, 0.8992, 0.8705], ["Al", 0.4199, 0.4589, 0.8754], ["O", 0.5362, 0.3885, 0.6418], ["O", 0.342, 0.4178, 0.4777], ["Hf", 0.8519, 0.8896, 0.6207], ["O", 0.9202, 0.2741, 0.5735], ["O", 0.0464, 0.8643, 0.8078], ["O", 0.6409, 0.1732, 0.6829], ["O", 0.3027, 0.431, 0.5626], ["O", 0.8634, 0.4431, 0.4855], ["Al", 0.3607, 0.9972, 0.8357], ["O", 0.716, 0.485, 0.6987], ["O", 0.9758, 0.967, 0.5109], ["O", 0.5635, 0.549, 0.504], ["O", 0.0322, 0.7289, 0.7386], ["O", 0.6944, 0.6285, 0.954], ["Al", 0.24, 0.2147, 0.6563], ["O", 0.4643, 0.1328, 0.6446], ["O", 0.7533, 0.8914, 0.5086], ["O", 0.7717, 0.6697, 0.5049], ["O", 0.2817, 0.2088, 0.7079], ["O", 0.4039, 0.9236, 0.792], ["O", 0.8834, 0.2303, 0.8279], ["O", 0.1083, 0.1515, 0.9695], ["Al", 0.7437, 0.8726, 0.7042], ["Al", 0.7997, 0.3137, 0.9338], ["Al", 0.6326, 0.5253, 0.9205], ["O", 0.2939, 0.247, 0.6075], ["O", 0.2357, 0.0894, 0.7696], ["O", 0.8984, 0.1975, 0.9308], ["O", 0.6248, 0.8075, 0.8242], ["Al", 0.5503, 0.8927, 0.5769], ["O", 0.8253, 0.1333, 0.7456], ["Al", 0.6316, 0.4855, 0.8235], ["O", 0.8824, 0.1852, 0.656], ["Al", 0.9621, 0.2343, 0.8796], ["O", 0.1958, 0.4937, 0.9414], ["O", 0.6665, 0.5767, 0.786], ["Al", 0.4798, 0.6429, 0.5352], ["O", 0.2916, 0.4962, 0.7799], ["O", 0.1898, 0.0719, 0.6575], ["O", 0.4152, 0.2872, 0.7804], ["O", 0.4649, 0.3139, 0.8794], ["O", 0.8048, 0.858, 0.9645], ["O", 0.7242, 0.7403, 0.7328], ["Al", 0.5787, 0.2405, 0.6357], ["O", 0.6966, 0.8705, 0.5885], ["O", 0.2776, 0.2073, 0.9129], ["Hf", 0.9724, 0.2445, 0.769], ["O", 0.1769, 0.8713, 0.5195], ["O", 0.0342, 0.1007, 0.8738], ["Al", 0.992, 0.2781, 0.6748], ["O", 0.827, 0.9645, 0.8256], ["O", 0.4817, 0.4667, 0.7241], ["O", 0.2499, 0.8477, 0.6314], ["O", 0.6047, 0.6226, 0.6624], ["Al", 0.0067, 0.8624, 0.7147], ["Al", 0.1707, 0.0882, 0.7153], ["Al", 0.145, 0.1436, 0.914], ["O", 0.0897, 0.4586, 0.5876], ["O", 0.9993, 0.8304, 0.6606], ["Al", 0.4796, 0.9112, 0.7427], ["O", 0.5382, 0.7795, 0.5391], ["O", 0.48, 0.5704, 0.586], ["O", 0.8746, 0.905, 0.7365], ["O", 0.0297, 0.803, 0.9593], ["Al", 0.1121, 0.7786, 0.6234], ["O", 0.0909, 0.2946, 0.8945], ["O", 0.2876, 0.0422, 0.573], ["O", 0.5186, 0.0407, 0.5703]]}, "structure_after_r2scan": {"lattice_angstrom": [[11.782, 0.0, 0.0], [0.0, 11.782, 0.0], [0.0, 0.0, 31.853]], "sites_fractional": [["Ga", 0.0424, 0.0114, 0.4646], ["In", 0.251, 0.2426, 0.4572], ["Ga", 0.9883, 0.4877, 0.4626], ["In", 0.2776, 0.7647, 0.4747], ["Ga", 0.4738, 0.0091, 0.4604], ["In", 0.7815, 0.2643, 0.4735], ["Ga", 0.4767, 0.4702, 0.4583], ["In", 0.7542, 0.7714, 0.4552], ["As", 0.1063, 0.3698, 0.4163], ["As", 0.3796, 0.1281, 0.4081], ["As", 0.1249, 0.8614, 0.4189], ["As", 0.3873, 0.6316, 0.4179], ["As", 0.619, 0.3566, 0.4193], ["As", 0.8994, 0.129, 0.4221], ["As", 0.5998, 0.882, 0.416], ["As", 0.8949, 0.6354, 0.4159], ["Ga", 0.997, 0.2468, 0.369], ["In", 0.2425, 0.992, 0.3692], ["Ga", 0.0057, 0.7541, 0.3688], ["In", 0.2497, 0.5033, 0.3724], ["Ga", 0.5044, 0.2529, 0.3681], ["In", 0.7526, 0.0048, 0.3735], ["Ga", 0.4983, 0.7492, 0.3688], ["In", 0.7475, 0.4991, 0.3737], ["As", 0.1151, 0.125, 0.3236], ["As", 0.385, 0.375, 0.3236], ["As", 0.1151, 0.625, 0.3236], ["As", 0.385, 0.875, 0.3236], ["As", 0.6151, 0.125, 0.3236], ["As", 0.885, 0.375, 0.3236], ["As", 0.6151, 0.625, 0.3236], ["As", 0.885, 0.875, 0.3236], ["Ga", 0.0, 0.0, 0.2774], ["In", 0.25, 0.25, 0.2774], ["Ga", 0.0, 0.5, 0.2774], ["In", 0.25, 0.75, 0.2774], ["Ga", 0.5, 0.0, 0.2774], ["In", 0.75, 0.25, 0.2774], ["Ga", 0.5, 0.5, 0.2774], ["In", 0.75, 0.75, 0.2774], ["As", 0.1151, 0.375, 0.2312], ["As", 0.385, 0.125, 0.2312], ["As", 0.1151, 0.875, 0.2312], ["As", 0.385, 0.625, 0.2312], ["As", 0.6151, 0.375, 0.2312], ["As", 0.885, 0.125, 0.2312], ["As", 0.6151, 0.875, 0.2312], ["As", 0.885, 0.625, 0.2312], ["Ga", 0.0, 0.25, 0.1849], ["In", 0.25, 0.0, 0.1849], ["Ga", 0.0, 0.75, 0.1849], ["In", 0.25, 0.5, 0.1849], ["Ga", 0.5, 0.25, 0.1849], ["In", 0.75, 0.0, 0.1849], ["Ga", 0.5, 0.75, 0.1849], ["In", 0.75, 0.5, 0.1849], ["As", 0.1151, 0.125, 0.1387], ["As", 0.385, 0.375, 0.1387], ["As", 0.1151, 0.625, 0.1387], ["As", 0.385, 0.875, 0.1387], ["As", 0.6151, 0.125, 0.1387], ["As", 0.885, 0.375, 0.1387], ["As", 0.6151, 0.625, 0.1387], ["As", 0.885, 0.875, 0.1387], ["Ga", 0.0027, 0.0008, 0.094], ["In", 0.2516, 0.2508, 0.0897], ["Ga", 0.0062, 0.4926, 0.0918], ["In", 0.2604, 0.7412, 0.0912], ["Ga", 0.4933, 0.0037, 0.0928], ["In", 0.7553, 0.2457, 0.0924], ["Ga", 0.5013, 0.4988, 0.0915], ["In", 0.7486, 0.7475, 0.0925], ["As", 0.0973, 0.3526, 0.0449], ["As", 0.3784, 0.1145, 0.0396], ["As", 0.1315, 0.8897, 0.0509], ["As", 0.3916, 0.619, 0.0387], ["As", 0.6224, 0.3742, 0.0457], ["As", 0.8887, 0.117, 0.045], ["As", 0.6021, 0.8721, 0.049], ["As", 0.8867, 0.6225, 0.0474], ["Ga", 0.968, 0.2197, 0.9826], ["In", 0.2224, 0.9988, 0.9866], ["Ga", 0.0297, 0.745, 0.0143], ["In", 0.2274, 0.4916, 0.0061], ["Ga", 0.5514, 0.2012, 0.0111], ["In", 0.7535, 0.9805, 0.0063], ["Ga", 0.4653, 0.7899, 0.9982], ["In", 0.7695, 0.4886, 0.9978], ["O", 0.4818, 0.7812, 0.619], ["O", 0.6571, 0.9699, 0.8917], ["O", 0.1148, 0.6279, 0.6521], ["O", 0.1062, 0.9298, 0.7309], ["Al", 0.4087, 0.4178, 0.7702], ["O", 0.4092, 0.9004, 0.6908], ["O", 0.0416, 0.1621, 0.7167], ["O", 0.9926, 0.0453, 0.7927], ["Al", 0.9625, 0.9665, 0.8447], ["Al", 0.2583, 0.4863, 0.5161], ["Al", 0.8244, 0.9882, 0.5286], ["O", 0.4144, 0.1159, 0.8425], ["Al", 0.6884, 0.7609, 0.9399], ["O", 0.3667, 0.6676, 0.8317], ["Al", 0.3946, 0.1653, 0.8961], ["O", 0.11, 0.2845, 0.648], ["O", 0.9859, 0.8729, 0.8869], ["Al", 0.369, 0.7866, 0.658], ["O", 0.883, 0.7895, 0.5644], ["Al", 0.2393, 0.5526, 0.6724], ["Al", 0.1281, 0.9574, 0.788], ["O", 0.1217, 0.5952, 0.8019], ["Al", 0.0285, 0.8362, 0.5465], ["Al", 0.1353, 0.4688, 0.7677], ["O", 0.9133, 0.6437, 0.922], ["Al", 0.2465, 0.9825, 0.5196], ["Al", 0.9011, 0.8017, 0.9251], ["O", 0.7614, 0.7544, 0.6603], ["O", 0.8778, 0.3534, 0.9764], ["Hf", 0.7311, 0.5034, 0.5298], ["O", 0.9058, 0.3791, 0.6463], ["Al", 0.5644, 0.6499, 0.6126], ["Al", 0.83, 0.1569, 0.6016], ["O", 0.1738, 0.7296, 0.8944], ["Hf", 0.6051, 0.1803, 0.541], ["Al", 0.1902, 0.9615, 0.6141], ["Al", 0.0138, 0.6995, 0.7957], ["Al", 0.7314, 0.6261, 0.6896], ["O", 0.7785, 0.9672, 0.6685], ["Al", 0.197, 0.3617, 0.6056], ["O", 0.6325, 0.3098, 0.8206], ["O", 0.4769, 0.5183, 0.9129], ["Al", 0.1458, 0.4096, 0.8957], ["O", 0.8448, 0.3584, 0.8822], ["Al", 0.7695, 0.1036, 0.6914], ["Al", 0.2596, 0.5748, 0.8242], ["O", 0.0743, 0.6935, 0.5715], ["O", 0.7671, 0.773, 0.8917], ["Al", 0.5166, 0.0399, 0.6901], ["O", 0.456, 0.0623, 0.7401], ["O", 0.9011, 0.6343, 0.8228], ["O", 0.2909, 0.4403, 0.6402], ["O", 0.687, 0.2102, 0.8965], ["O", 0.3604, 0.9276, 0.4887], ["O", 0.6895, 0.5127, 0.8709], ["O", 0.7566, 0.1174, 0.5155], ["O", 0.8829, 0.5722, 0.692], ["Al", 0.8418, 0.4291, 0.6915], ["O", 0.13, 0.507, 0.714], ["Al", 0.414, 0.4104, 0.6016], ["Al", 0.3455, 0.1503, 0.7528], ["Al", 0.0255, 0.6097, 0.6963], ["O", 0.478, 0.0671, 0.9246], ["Al", 0.4525, 0.9118, 0.9233], ["Al", 0.7342, 0.7547, 0.5473], ["O", 0.6825, 0.187, 0.6015], ["O", 0.0369, 0.5082, 0.8838], ["O", 0.3255, 0.6219, 0.5166], ["Al", 0.8556, 0.9922, 0.7733], ["O", 0.6784, 0.3962, 0.9479], ["O", 0.682, 0.6218, 0.5768], ["Al", 0.6295, 0.0893, 0.9203], ["O", 0.3385, 0.6556, 0.6788], ["O", 0.4781, 0.2495, 0.5791], ["Al", 0.7081, 0.8717, 0.8557], ["Al", 0.3945, 0.1186, 0.5919], ["O", 0.0632, 0.9022, 0.5952], ["O", 0.6521, 0.1196, 0.9758], ["O", 0.6737, 0.3354, 0.5247], ["O", 0.3659, 0.8871, 0.9698], ["Al", 0.4511, 0.7825, 0.8194], ["O", 0.8452, 0.0157, 0.5837], ["O", 0.2618, 0.4616, 0.8641], ["O", 0.1312, 0.6366, 0.9948], ["O", 0.8887, 0.5052, 0.5633], ["O", 0.6081, 0.9297, 0.7182], ["O", 0.5212, 0.1275, 0.4919], ["O", 0.5502, 0.8114, 0.9463], ["O", 0.1871, 0.9801, 0.9226], ["Al", 0.5595, 0.4639, 0.684], ["Al", 0.626, 0.6975, 0.7765], ["O", 0.1713, 0.089, 0.4895], ["Al", 0.7474, 0.2686, 0.8512], ["Al", 0.9365, 0.3833, 0.5929], ["O", 0.468, 0.4411, 0.8235], ["O", 0.1994, 0.9473, 0.8402], ["Al", 0.0341, 0.5561, 0.5573], ["O", 0.4928, 0.75, 0.7627], ["Al", 0.4833, 0.2568, 0.8274], ["Hf", 0.0895, 0.6319, 0.9317], ["O", 0.903, 0.3234, 0.7217], ["O", 0.1022, 0.5189, 0.5076], ["O", 0.0616, 0.3487, 0.7843], ["Al", 0.1435, 0.8731, 0.888], ["Hf", 0.8731, 0.5482, 0.8725], ["O", 0.4147, 0.8825, 0.8714], ["Al", 0.406, 0.4415, 0.8767], ["O", 0.5243, 0.368, 0.6421], ["O", 0.333, 0.4039, 0.4773], ["Hf", 0.839, 0.8679, 0.6207], ["O", 0.9077, 0.2532, 0.5731], ["O", 0.0345, 0.8445, 0.8076], ["O", 0.6295, 0.1522, 0.6828], ["O", 0.2915, 0.4114, 0.5625], ["O", 0.8537, 0.4299, 0.4845], ["Al", 0.3479, 0.9795, 0.8362], ["O", 0.7035, 0.4634, 0.6993], ["O", 0.9641, 0.9491, 0.5105], ["O", 0.5528, 0.5315, 0.5047], ["O", 0.0185, 0.7072, 0.7388], ["O", 0.6812, 0.6174, 0.9546], ["Al", 0.2276, 0.1943, 0.6564], ["O", 0.453, 0.112, 0.6448], ["O", 0.7413, 0.8748, 0.509], ["O", 0.7582, 0.6535, 0.5038], ["O", 0.2696, 0.1889, 0.7079], ["O", 0.3934, 0.9061, 0.7927], ["O", 0.8705, 0.2124, 0.828], ["O", 0.0947, 0.1365, 0.9691], ["Al", 0.7317, 0.8519, 0.7042], ["Al", 0.7867, 0.3008, 0.9334], ["Al", 0.6191, 0.5127, 0.9216], ["O", 0.2821, 0.2268, 0.6076], ["O", 0.2241, 0.0687, 0.7694], ["O", 0.8846, 0.1831, 0.9307], ["O", 0.6128, 0.7899, 0.8246], ["Al", 0.5373, 0.8729, 0.5771], ["O", 0.8135, 0.1127, 0.7453], ["Al", 0.6171, 0.4683, 0.8247], ["O", 0.8713, 0.1633, 0.6562], ["Al", 0.9497, 0.2193, 0.8796], ["O", 0.1838, 0.4796, 0.9424], ["O", 0.6496, 0.5577, 0.7864], ["Al", 0.4681, 0.6246, 0.5358], ["O", 0.2788, 0.476, 0.7804], ["O", 0.1781, 0.0512, 0.6577], ["O", 0.4031, 0.2677, 0.7807], ["O", 0.4514, 0.2968, 0.8806], ["O", 0.7946, 0.8476, 0.9645], ["O", 0.7122, 0.72, 0.7332], ["Al", 0.5667, 0.2198, 0.6359], ["O", 0.6837, 0.8501, 0.5887], ["O", 0.2661, 0.1901, 0.9149], ["Hf", 0.9605, 0.2238, 0.7689], ["O", 0.1657, 0.8548, 0.5192], ["O", 0.0215, 0.0857, 0.8739], ["Al", 0.98, 0.2569, 0.6751], ["O", 0.8163, 0.9456, 0.8251], ["O", 0.468, 0.4454, 0.7241], ["O", 0.2386, 0.8272, 0.6314], ["O", 0.5931, 0.6012, 0.6627], ["Al", 0.9948, 0.841, 0.7148], ["Al", 0.1594, 0.0671, 0.7153], ["Al", 0.1324, 0.1284, 0.9137], ["O", 0.0774, 0.4367, 0.5873], ["O", 0.9875, 0.8075, 0.6607], ["Al", 0.4674, 0.8924, 0.743], ["O", 0.5253, 0.7614, 0.539], ["O", 0.4688, 0.5508, 0.5864], ["O", 0.863, 0.8851, 0.736], ["O", 0.021, 0.7907, 0.9593], ["Al", 0.1008, 0.758, 0.6235], ["O", 0.0787, 0.2792, 0.8949], ["O", 0.2759, 0.0228, 0.5732], ["O", 0.5057, 0.02, 0.5704]]}, "definitions": "The barrier for holes is the channel's valence edge less the insulator's, and that for electrons is the insulator's conduction edge less the channel's. By our own rule, the glass's valence edge passes over one filled level for every 20 anions, which in oxides usually puts it 0.2 to 0.7 eV under the highest, and with nitrogen can put it further. Its conduction edge passes over up to as many empty levels that are spread over fewer than ten atoms.", "run_times": ["r²SCAN and HSE06 on the channel's crystal in our DFT code (8 atoms): 279 s on 16 vCPUs (AMD EPYC).", "melt, quench and vibrations of the glass with PET-MAD, 6 runs (120 atoms): 1,011 to 3,952 s each on 4 vCPUs (AMD EPYC, Intel Xeon).", "r²SCAN relaxation of the glass in our DFT code, 6 runs (120 atoms): 106 to 282 s each on 16 vCPUs (AMD EPYC, Intel Xeon).", "levels of the glass in our DFT code, once with HSE06 and twice with dielectric-dependent PBE0, 6 runs (120 atoms): 231 to 403 s each on 16 vCPUs (AMD EPYC, Intel Xeon).", "melt and quench of the insulator on the channel with PET-MAD, 10 runs (263 atoms): 598 to 1,430 s each on 16 vCPUs (AMD EPYC, Intel Xeon).", "r²SCAN relaxation of the stack in our DFT code, 10 runs (263 atoms): 203 to 567 s each on 16 vCPUs (AMD EPYC, Intel Xeon)."]}